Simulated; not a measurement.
{"formula": "C20H22N2O10S2Zn", "space_group": "C2/m", "property": "electric field gradients and quadrupole couplings", "method": {"name": "r²SCAN+rVV10", "program": "dft", "known_error": "In our tests on 74 crystals, 83 quadrupole couplings of various elements lay typically 10% from the measured ones, and within 25% four times in five, though small ones can be far off."}, "notes": ["The gradients are for atoms at rest. Vzz is the tensor's principal value of largest size. A coupling is the size of eQVzz/h, for the isotope's tabulated quadrupole moment Q (Stone, IAEA, INDC(NDS)-0833, 2021). A site's number counts its element's sites in the structure's order.", "Our tests had no ²H, and no ¹⁴N in a molecule. Where water or a CH₃, NH₃ or NH₄ group turns, a measured coupling is an average, and can be far smaller.", "The remaining notes are on the crystal's structure and ground state.", "The gap in r²SCAN+rVV10 is typically 20 to 30% too narrow, by our tests."], "caution": "Some of these results are doubtful; see the notes after them.", "values": {"sites": {"N": {"Vzz_1e21_V_per_m2": -6.81, "asymmetry": 0.19, "Vzz_axis": "along c", "isotope": "14N", "quadrupole_coupling_size_MHz": 3.37, "highest_NQR_line_MHz": 2.69}, "H1": {"Vzz_1e21_V_per_m2": 2.79, "asymmetry": 0.07, "isotope": "2H", "quadrupole_coupling_size_MHz": 0.193, "highest_NQR_line_MHz": 0.148}, "H2": {"Vzz_1e21_V_per_m2": 2.78, "asymmetry": 0.1, "isotope": "2H", "quadrupole_coupling_size_MHz": 0.192, "highest_NQR_line_MHz": 0.149}, "H3": {"Vzz_1e21_V_per_m2": 2.98, "asymmetry": 0.08, "isotope": "2H", "quadrupole_coupling_size_MHz": 0.206, "highest_NQR_line_MHz": 0.159}, "H4": {"Vzz_1e21_V_per_m2": 2.94, "asymmetry": 0.08, "isotope": "2H", "quadrupole_coupling_size_MHz": 0.203, "highest_NQR_line_MHz": 0.156}, "H5": {"Vzz_1e21_V_per_m2": 2.89, "asymmetry": 0.09, "isotope": "2H", "quadrupole_coupling_size_MHz": 0.2, "highest_NQR_line_MHz": 0.155}, "H6": {"Vzz_1e21_V_per_m2": 2.88, "asymmetry": 0.07, "isotope": "2H", "quadrupole_coupling_size_MHz": 0.199, "highest_NQR_line_MHz": 0.153}, "H7": {"Vzz_1e21_V_per_m2": 2.84, "asymmetry": 0.05, "isotope": "2H", "quadrupole_coupling_size_MHz": 0.196, "highest_NQR_line_MHz": 0.15}, "H8": {"Vzz_1e21_V_per_m2": 3.6, "asymmetry": 0.12, "isotope": "2H", "quadrupole_coupling_size_MHz": 0.249, "highest_NQR_line_MHz": 0.194}, "H9": {"Vzz_1e21_V_per_m2": 3.43, "asymmetry": 0.14, "isotope": "2H", "quadrupole_coupling_size_MHz": 0.237, "highest_NQR_line_MHz": 0.186}, "Zn": {"Vzz_1e21_V_per_m2": -5.77, "asymmetry": 0.13, "isotope": "67Zn", "quadrupole_coupling_size_MHz": 17.0, "highest_NQR_line_MHz": 5.09}, "C1": {"Vzz_1e21_V_per_m2": 3.27, "asymmetry": 0.37}, "C2": {"Vzz_1e21_V_per_m2": 3.12, "asymmetry": 0.77}, "C3": {"Vzz_1e21_V_per_m2": 2.94, "asymmetry": 0.86}, "C4": {"Vzz_1e21_V_per_m2": 3.06, "asymmetry": 0.05}, "C5": {"Vzz_1e21_V_per_m2": 2.74, "asymmetry": 0.16}, "C6": {"Vzz_1e21_V_per_m2": 3.01, "asymmetry": 0.3}, "C7": {"Vzz_1e21_V_per_m2": 3.02, "asymmetry": 0.2}, "C8": {"Vzz_1e21_V_per_m2": -2.08, "asymmetry": 0.25}, "C9": {"Vzz_1e21_V_per_m2": 2.45, "asymmetry": 0.29}, "C10": {"Vzz_1e21_V_per_m2": 3.36, "asymmetry": 0.15}, "O1": {"Vzz_1e21_V_per_m2": 12.4, "asymmetry": 0.04, "isotope": "17O", "quadrupole_coupling_size_MHz": 7.7, "highest_NQR_line_MHz": 2.31}, "O2": {"Vzz_1e21_V_per_m2": -13.8, "asymmetry": 0.67, "isotope": "17O", "quadrupole_coupling_size_MHz": 8.53, "highest_NQR_line_MHz": 2.38}, "O3": {"Vzz_1e21_V_per_m2": 12.3, "asymmetry": 0.24, "isotope": "17O", "quadrupole_coupling_size_MHz": 7.59, "highest_NQR_line_MHz": 2.25}, "S": {"Vzz_1e21_V_per_m2": -1.24, "asymmetry": 0.53, "isotope": "33S", "quadrupole_coupling_size_MHz": 2.08, "highest_NQR_line_MHz": 1.09}}}, "structure": {"cell": {"a": 14.845, "b": 6.912, "c": 11.263, "beta": 109.03}, "sites": [["N", "4i", -0.0007, 0, 0.1851], ["H", "4i", 0.1476, 0, 0.8677], ["H", "4i", 0.1465, 0, 0.2585], ["H", "4i", 0.1535, 0, 0.6543], ["H", "4i", 0.1535, 0, 0.4778], ["H", "4i", 0.3026, 0, 0.4322], ["H", "4i", 0.3259, 0, 0.6594], ["H", "4i", 0.4871, 0, 0.8135], ["H", "8j", 0.1143, 0.313, 0.9909], ["H", "8j", 0.1666, 0.2093, 0.1161], ["Zn", "2a", 0, 0, 0], ["C", "4i", 0.0001, 0, 0.5656], ["C", "4i", 0.0821, 0, 0.7885], ["C", "4i", 0.0812, 0, 0.2815], ["C", "4i", 0.0846, 0, 0.6668], ["C", "4i", 0.0846, 0, 0.4053], ["C", "4i", 0.3737, 0, 0.4996], ["C", "4i", 0.3866, 0, 0.6258], ["C", "4i", 0.443, 0, 0.3253], ["C", "4i", 0.4528, 0, 0.4555], ["C", "4i", 0.4787, 0, 0.7143], ["O", "4i", 0.3453, 0, 0.0878], ["O", "8j", 0.1035, 0.2263, 0.0533], ["O", "8j", 0.2206, 0.3245, 0.7721], ["S", "4i", 0.3282, 0, 0.2091]], "relaxed_in": "r²SCAN+rVV10", "starting_structure": "a measured one from the Crystallography Open Database"}, "ground_state": {"method": "r²SCAN+rVV10", "program": "dft", "energy_above_hull_meV_per_atom": 187, "magnetic_order": "none"}, "notes_on_the_results": {"notes": ["By Löwdin's projections, N's p orbital along the axis of Vzz holds 1.58 electrons, and the two across it 1.19 each on average. These counts move charge from anions to cations, so they compare only between sites with like neighbours, and to about 0.03 electron. In our tests such counts followed large changes of a gradient, but not always those of about 10%.", "Where the asymmetry is near 1, Vzz's sign and axis say little.", "The remaining notes are on the crystal's structure and ground state.", "Its volume ends 6% smaller and its cell's b ends 7% shorter than in the measured structure from which it began. The calculation leaves out thermal and zero-point expansion."]}, "run_times": {"this_property": ["r²SCAN+rVV10 single point with electric field gradients (57 atoms, 72 k-points): 20 s on 16 vCPUs (AMD EPYC).", "r²SCAN+rVV10 single point (57 atoms, 72 k-points): 39 s on 16 vCPUs (AMD EPYC).", "Together these used 16 vCPU-minutes."]}}